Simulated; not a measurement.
{"molecule": "BMe2(NHMe)", "what": "The cross section and rate for the ionisation of dimethyl(methylamino)borane by electrons, with its polarisability, in the gas", "formula": "C3H10BN", "ligands": {"Me": "methyl", "NHMe": "methylamido"}, "about": "Each species is calculated as one molecule in vacuum, in its lowest form found. Molecules are chosen to fill series, and some have never been made.", "series": ["The ions of MMe2(NHMe), in the gas", "The ions of B(NHMe)X2, in the gas", "The ions of BMe2X, in the gas", "The ions of BMe₃₋ₙ(NHMe)ₙ, in the gas"], "method": {"structure": "The lowest form found of the neutral, a singlet, from starts that the learned potential OrbMol-v2 proposed. It was relaxed in ωB97X-D3(BJ), in PySCF.", "cross_section": "The binary-encounter-Bethe (BEB) model of Kim and Rudd (Phys. Rev. A 50, 3954), a formula with no fitted constant, on the binding and kinetic energies of Hartree–Fock orbitals from PySCF 2.15.1. Those are in def2-TZVP. The level with the largest share (100%) of the orbital that ωB97X-D3(BJ)'s ion lacks is moved to ωB97M-V's vertical ionisation energy, as is any that lies above that, and the others keep Hartree–Fock's energies, which are often too deep. The rates depend strongly on those levels, so they're rougher than the peak. It's the total over all the ions that a collision gives, but leaves out excitation followed by autoionisation. Orbitals of like energies are listed together.", "on_G₀W₀'s_levels": "The same sum, on ωB97X-D3(BJ)'s orbitals in that basis, with their binding energies from PySCF's G₀W₀ (density-fitted, by analytic continuation), and with no level moved. Each estimates a band of the photoelectron spectrum, without spin–orbit coupling, though beyond about 20 eV a real band often breaks up into satellites. Levels that DFT puts deeper than 40 eV only keep DFT's energies, and are marked so. A level's make-up is Löwdin's, in the free atoms' orbitals.", "dipole_and_polarisability": "ωB97M-V without its VV10 term, in PySCF, with all electrons in x2c-TZVPPall and diffuse functions. The polarisability is the electronic part alone, from the dipole in small static fields."}, "checks_against_measurements": ["On 13 measured peak cross sections of main-group molecules (etchants, CO2 and halides of Si, Ga, Ge and Sn), BEB on Hartree–Fock's levels is off by a mean of 1.54 Å² (20.6%), and it misses the limits that were set beforehand (20% in values, 50% in their differences, and 85% of those with the right sign). Its mean signed error is -9.8%, and its largest is 3.71 Å². Its differences between related molecules are 38% off, and 10 of the 11 that are clearly not zero have the right sign. On those 13, BEB on G₀W₀'s levels is off by 22.7%, and misses the limits too. On 7 more (alcohols, oxides of nitrogen and C2H2), which are too few to judge, the two are off by 12.5% and 20.6%, or 16.1% and 19.5% with a rough value for SiMe4.", "The rates, and the cross sections away from the peak, aren't checked.", "On 240 measured photoelectron bands up to 20 eV, of 50 small closed-shell molecules with no metal (matched in order), G₀W₀ is off by a mean of 0.24 eV (1.6%) and at most 1.0 eV, which passes the limit of 3% that was set beforehand. On 58 measured first bands of closed shells, many with heavy atoms, G₀W₀ is off by a mean of 0.15 eV (1.3%) and at most 0.5 eV, which passes the limit of 3% that was set beforehand. Radicals' aren't checked.", "On 16 measured polarisabilities (of hydrides, halides, three metallocenes and OsO4), ωB97M-V is off by a mean of 0.31 Å³ (3.6%), which passes the limit of 6% that was set beforehand, as do its trends. It had no case like this one, so this counts as unchecked."], "vertical_ionisation_energy_eV": {"ωB97M-V": 9.55, "PBE0-D3(BJ)": 9.39, "r²SCAN-D4": 9.28, "B2GP-PLYP-D3(BJ)": 9.56, "CCSD(T)": 9.68}, "Hartree–Fock_orbitals_[binding_eV,kinetic_eV,electrons]": [[10.5, 38.9, 2, "moved to the ionisation energy"], [11.7, 33.5, 2], [13.1, 34.9, 2], [14.1, 26.6, 4], [14.3, 29.6, 2], [14.7, 24.3, 2], [15.6, 26.2, 2], [16.1, 26.7, 2], [16.8, 37.1, 2], [18.9, 35.3, 2], [24.3, 37.5, 2], [24.9, 34.2, 2], [25.8, 33.4, 2], [32.1, 48.6, 2], [206.0, 296.6, 2], [304.9, 435.9, 6], [422.9, 601.8, 2]], "BEB_cross_section_Å²": {"10 eV": 0.0573, "12 eV": 0.35, "15 eV": 1.28, "20 eV": 4.13, "30 eV": 8.42, "50 eV": 12.0, "70 eV": 12.8, "100 eV": 12.5, "200 eV": 9.93, "500 eV": 5.81, "1000 eV": 3.52}, "its_peak": {"eV": 75, "Å²": 12.9}, "BEB_rate_coefficient_for_Maxwellian_electrons_m³_per_s": {"kT = 2 eV": {"value": 2.3e-16, "with_the_methods'_highest_and_lowest_ionisation_energies": [2.2e-16, 2.6e-16]}, "kT = 3 eV": {"value": 2e-15, "with_the_methods'_highest_and_lowest_ionisation_energies": [2e-15, 2.2e-15]}, "kT = 5 eV": {"value": 1.5e-14, "with_the_methods'_highest_and_lowest_ionisation_energies": [1.4e-14, 1.5e-14]}, "kT = 10 eV": {"value": 8.3e-14, "with_the_methods'_highest_and_lowest_ionisation_energies": [8.2e-14, 8.4e-14]}}, "on_G₀W₀'s_levels": {"G₀W₀_levels_[binding_eV,kinetic_eV,electrons,make-up]": [[9.9, 39.7, 2, "67% N 2p"], [10.9, 34.1, 2, "62% C 2p"], [12.3, 36.1, 2, "49% C 2p, 21% H 1s"], [13.4, 27.2, 4, "57% C 2p, 38% H 1s"], [13.7, 30.4, 2, "50% C 2p, 39% H 1s"], [14.0, 24.7, 2, "57% C 2p, 34% H 1s"], [14.6, 26.6, 2, "59% C 2p, 26% H 1s"], [15.1, 27.0, 2, "51% C 2p, 26% H 1s"], [15.7, 38.3, 2, "37% N 2p, 37% C 2p"], [17.4, 35.6, 2, "49% N 2p"], [21.7, 38.0, 2, "43% C 2s, 36% H 1s"], [22.1, 35.5, 2, "41% C 2s, 33% H 1s"], [22.7, 34.3, 2, "47% C 2s, 31% H 1s"], [27.7, 49.3, 2, "50% N 2s"], [185.6, 296.1, 2, "99% B 1s", "DFT's"], [279.0, 435.5, 6, "99% C 1s", "DFT's"], [391.8, 601.3, 2, "100% N 1s", "DFT's"]], "BEB_cross_section_Å²": {"10 eV": 0.0166, "12 eV": 0.37, "15 eV": 1.63, "20 eV": 4.9, "30 eV": 9.6, "50 eV": 13.4, "70 eV": 14.1, "100 eV": 13.7, "200 eV": 10.7, "500 eV": 6.25, "1000 eV": 3.78}, "its_peak": {"eV": 72, "Å²": 14.1}, "BEB_rate_coefficient_for_Maxwellian_electrons_m³_per_s": {"kT = 2 eV": 2.6e-16, "kT = 3 eV": 2.4e-15, "kT = 5 eV": 1.7e-14, "kT = 10 eV": 9.5e-14}, "agreement": "Its first level, at 9.86 eV, is 3% above ωB97M-V's vertical ionisation energy. Its peak is 10% above that on Hartree–Fock's levels, and its rate at kT = 3 eV is 17% above theirs."}, "in_ωB97M-V": {"dipole_moment_D": 1.34, "mean_polarisability_Å³": 9.41}, "atoms_in_ωB97X-D3(BJ)_Å": "B 0.000 0.000 0.000; C -0.114 -0.099 1.583; H -0.926 -0.780 1.891; H 0.814 -0.465 2.048; H -0.344 0.881 2.036; C 1.342 -0.403 -0.741; H 2.184 0.205 -0.366; H 1.311 -0.295 -1.838; H 1.607 -1.450 -0.512; C -2.398 0.864 -0.306; N -1.087 0.445 -0.769; H -3.200 0.233 -0.727; H -2.612 1.912 -0.577; H -2.448 0.784 0.788; H -0.973 0.494 -1.770", "run_times": ["ωB97X-D3(BJ) relaxations of a neutral species, with its vibrations, and its single points in four functionals and with spin–orbit coupling, and its ions at that structure, its Hartree–Fock orbitals and its dipole in small fields, in PySCF (15 atoms): 435 s on 4 vCPUs (AMD EPYC).", "ωB97X-D3(BJ) single points of a neutral and its cation, with the neutral's Hartree–Fock orbitals and G0W0 levels, in PySCF (15 atoms): 40 s on 4 vCPUs (Intel Xeon)."]}